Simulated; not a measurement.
{"formula": "Ti2Ru3As2", "space_group": "R3m", "property": "point defect", "of": {"defect": "Ge on As's site", "site": ["As", "3a", 0, 0, 0.2523]}, "method": {"name": "HSE06 supercell at one k-point, with the atoms held where r²SCAN left them after a search in PBEsol, and corrected for its size", "program": "VASP 6.6.1, with our DFT code for the band gap and the permittivities, and pydefect 0.10.1 for the correction"}, "notes": ["Charges from +1 to −1 were calculated, in a supercell of 77 atoms whose images lie 11.1 Å apart. There, at one mean-value k-point, away from Γ, VASP relaxed nine defect structures with PBEsol, and then, with r²SCAN, the best at each charge that the defect held. A relaxation stops, often at its first step in the second functional, once it is predicted to gain under 4 meV more in the first or 8 meV in the second, and that gain is counted. One that runs out of steps may have up to 50 meV left. The size correction (after Kumagai and Oba) uses a static permittivity of 49 to 54 by axis. Of two sites it is on the one that is lowest at a charge of −1, by 0.34 eV in PBEsol. Its other charges were started only there, and on another site its levels may differ.", "This method can miss carriers that trap themselves on low-spin Co in its oxides, so it may miss one on Ru here, and a shallow level may in truth be deep.", "Only the nearest neighbours are listed, so longer bonds may be left out.", "A shallow level's depth isn't the hybrid's own, since the model takes its mass and permittivity from the study in r²SCAN."], "caution": "Some of these results are doubtful; see the notes after them.", "values": {"host_band_gap_eV": 0.89, "stable_charges": [0, -1], "transition_levels": [{"charges": "0/-1", "above_valence_band_eV": 0.0, "below_conduction_band_eV": 0.89, "kind": "shallow acceptor"}]}, "structure": {"cell": {"a": 4.211, "c": 20.565}, "sites": [["Ti", "3a", 0, 0, 0], ["Ti", "3a", 0, 0, 0.4889], ["Ru", "3a", 0, 0, 0.1227], ["Ru", "3a", 0, 0, 0.6173], ["Ru", "3a", 0, 0, 0.8719], ["As", "3a", 0, 0, 0.2523], ["As", "3a", 0, 0, 0.7403]], "relaxed_in": "r²SCAN", "starting_structure": "a calculated one from the Open Quantum Materials Database"}, "ground_state": {"method": "r²SCAN", "program": "our DFT code", "energy_above_hull_meV_per_atom": 29, "magnetic_order": "none"}, "notes_on_the_results": {"notes": ["VASP then ran HSE06 on two of the defect's structures and on the perfect cell, with the atoms held. Those are the states that were stable in r²SCAN or might become so, and the hybrid hasn't tested any other charge. The valence-band top is the perfect cell's highest level, moved by r²SCAN's step from its k-point to the true top, and the gap of 0.9 eV is HSE06's by our DFT code.", "As the Fermi level rises through the gap, the defect's charge goes from 0 to −1. (0/−1) is shallow: no deeper state of its hole was found, and a hydrogen-like model with a calculated band mass of 0.48 free-electron masses binds it by under 0.01 eV. No positive state was found to be stable in the gap.", "Counting from the valence-band top, the study from r²SCAN's energies, in the same gap, has (0/−1) shallow, under 0.01 eV from the valence-band top by a hydrogen-like model.", "At a charge of −1, it has 7 Ru at 2.53 to 2.69 Å and 3 Ti at 2.93 Å, where As had 7 Ru at 2.52 to 2.67 Å and 3 Ti at 2.95 Å.", "In HSE06 some of the charge is in a band at a charge of 0, so that state is left out.", "These further numbers aren't settled. A state at a charge of 0 isn't counted, since some of the charge is in a band. If it is counted, then by HSE06's own states, at 0 and −1, (0/−1) lies 0.15 eV inside the valence band. The energy of so spread a hole depends on the cell. At its one k-point, the perfect crystal's highest filled level lies 0.32 eV below the valence-band top, and the hole gains up to 0.11 eV by exchange with itself.", "The remaining notes are on the crystal's structure and ground state.", "At its size, the gap in r²SCAN is typically 20 to 40% too narrow, by our tests, and can be under half the real one."], "on_the_method": {"known_error": "Only two deep acceptors' levels were checked, which were 0.06 and 0.13 eV deeper than measured."}}, "run_times": {"this_property": ["Our DFT code, r²SCAN single point (7 atoms, 108 k-points): 7 s on 4 vCPUs (Intel Xeon).", "Our DFT code, HSE06 single point with band energies (7 atoms, 196 k-points, bands at 2 k-points): 60 s on 16 vCPUs (Intel Xeon).", "Our DFT code, r²SCAN single point with band energies (7 atoms, 196 k-points, bands at 4 k-points): 10 s on 4 vCPUs (Intel Xeon).", "Our DFT code, r²SCAN DFPT Γ-point phonons, permittivity and Born charges with their ground state (7 atoms, 392 k-points, further k-points of its own for the field's response): 32 s on 16 vCPUs (AMD EPYC).", "pydefect, finite-size charge corrections, 9 runs: 2 to 3 s each on 4 vCPUs (AMD EPYC), summing to 23 s.", "Its runs, timed or not, include those on the perfect crystal, and the semilocal search for the defect's structures."]}}